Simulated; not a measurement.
{"formula": "SbTeI", "space_group": "C2/m", "property": "an insulator's optical gap, which is its quasiparticle gap less the exciton's binding", "method": {"name": "G₀W₀ with the Wannier–Mott model, starting from the crystal as relaxed in r²SCAN+rVV10", "program": "dft", "as_run": ["Optical gap by G₀W₀, with the Wannier–Mott model in place of the Bethe–Salpeter equation, in the DFT code, from r²SCAN's states on its structure from r²SCAN+rVV10. Spin–orbit coupling, phonons and the ions' screening are left out."], "by_quantity": ["optical gap: G₀W₀ and the Wannier–Mott model, for the lowest exciton, which may be dark or indirect; estimated for the indirect exciton, with the direct one at 1.77 eV, and with the binding by the Wannier–Mott model"], "in_general": "The lowest singlet exciton's binding energy is taken off G₀W₀'s gap from r²SCAN, which copper can make 1 eV too low. Spin–orbit coupling, phonons and the ions' screening are left out. The result missed 45 measured optical gaps above 3 eV by 0.4 eV on average, against HSE06's 0.8. It was 0.3 eV too high in d⁰ and f⁰ oxides under 5 eV, probably partly because our basis is incomplete, and averaged 0.3 too low above 5 eV. The DFT code calculates the quasiparticle levels and solves the equation. Our own scripts extrapolate both in k-points and basis, subtract the binding from the gap, and use the Wannier–Mott formula for an exciton that is too wide.", "caveats": ["No parameter was fitted to measurement, but r²SCAN is G₀W₀'s usual start here because it came nearest to measured gaps in tests, which may have included this crystal.", "It is sometimes given in P-1, a subgroup of this structure's C2/m."]}, "notes": ["Optical gap by G₀W₀, with the Wannier–Mott model in place of the Bethe–Salpeter equation, in the DFT code, from r²SCAN's states on its structure from r²SCAN+rVV10. Spin–orbit coupling, phonons and the ions' screening are left out."], "values": {"optical_gap_by_G₀W₀_and_the_Wannier–Mott_model_in_eV": "1.36 (estimated for the indirect exciton, with the direct one at 1.77 eV, and with the binding by the Wannier–Mott model)", "energy_of_the_lowest_direct_exciton_by_G₀W₀_and_the_Wannier–Mott_model_in_eV": 1.77, "excess_of_the_least_direct_gap_over_the_band_gap_by_G₀W₀_before_the_exciton_in_eV": 0.41, "binding_energy_of_the_exciton_that_the_optical_gap_counts_in_eV": "0.03 (by the Wannier–Mott model)", "band_gap_by_G₀W₀_before_the_exciton_in_eV": 1.39, "is_found_to_have_a_dark_or_weak_lowest_exciton_with_no_bright_line_within_0.4_eV_(counted_as_no_if_its_brightness_isn't_calculated)": false}, "structure": {"cell": {"a": 13.865, "b": 4.25, "c": 9.355, "beta": 129.02}, "sites": [["Sb", "4i", 0.1322, 0, 0.2553], ["Te", "4i", 0.1761, 0, 0.5955], ["I", "4i", 0.4193, 0, 0.1359]], "relaxed_in": "r²SCAN+rVV10", "starting_structure": "a measured one from the Crystallography Open Database"}, "notes_on_the_results": {"notes": ["Band gap by G₀W₀: 1.39 eV, indirect, from a point near k = (0, 0.15, 0) to a point near k = (0.27, 0, 0.38). The least direct gap is 1.80 eV, at a point near k = (0.34, 0, 0.35). Here k is in the reciprocal axes of the conventional cell.", "The bands' curvature at r²SCAN's least direct gap suggests an exciton with a radius of 27 Å, too wide for the equation's k-meshes, so the equation wasn't tried. The Wannier–Mott model stands in, with r²SCAN's masses and an electronic permittivity of 10.85 by perturbation theory. It gives a binding energy of 0.03 eV. The exciton's brightness isn't calculated.", "Optical gap: 1.36 eV, with a numerical error of about 0.07 eV. That is an estimate of the indirect exciton's energy. Only the direct exciton is calculated, which lies at 1.77 eV, and the indirect one is taken to be bound as strongly. Light makes an indirect exciton only with a phonon, so absorption begins weakly.", "Spin–orbit coupling narrows r²SCAN's gap by 0.13 eV, which isn't included."], "on_the_method": {"caveats": ["The bands' curvature at r²SCAN's least direct gap suggests an exciton with a radius of 27 Å, too wide for the equation's k-meshes, so the equation wasn't tried. The Wannier–Mott model stands in, with r²SCAN's masses and an electronic permittivity of 10.85 by perturbation theory. It gives a binding energy of 0.03 eV.", "Optical gap: 1.36 eV, with a numerical error of about 0.07 eV. That is an estimate of the indirect exciton's energy."], "uncertainty_of_the_calculation": {"optical gap": "0.07 eV"}}}, "run_times": {"this_calculation": ["G₀W₀@r²SCAN quasiparticle energies with their ground state, 4 runs (6 atoms): from 35 s (3 k-points, 534 bands, 100 eV screening cutoff) to 8.6 min (24 k-points, 534 bands, 100 eV screening cutoff) on 4 vCPUs (Intel Xeon), summing to 13 min.", "G₀W₀@r²SCAN quasiparticle energies with their ground state (6 atoms, 80 k-points, 534 bands, 100 eV screening cutoff): 10 min on 60 vCPUs (AMD EPYC).", "G₀W₀@r²SCAN quasiparticle energies with their ground state (6 atoms, 3 k-points, 2,093 bands, 260 eV screening cutoff): 1.7 min on 16 vCPUs (AMD EPYC).", "r²SCAN+rVV10 single point with band energies (6 atoms, 120 k-points, bands at 28 k-points): 36 s on 4 vCPUs (Intel Xeon).", "r²SCAN single point, 2 runs (6 atoms): 11 s (48 k-points) and 19 s (200 k-points) on 4 vCPUs (Intel Xeon).", "r²SCAN single point with band energies, 7 runs (6 atoms): from 8 s (48 k-points, bands at 5 k-points) to 34 s (200 k-points, bands at 53 k-points) on 4 vCPUs (Intel Xeon), summing to 2.1 min.", "r²SCAN DFPT permittivity and Born charges with their ground state (6 atoms, 225 k-points, 384-point k-mesh for the field's response in a reduced basis, 1,664-point k-mesh for the sum of the electric susceptibility): 5.8 min on 16 vCPUs (Intel Xeon).", "r²SCAN+SOC single point with band energies (6 atoms, 48 k-points, with a search for the band edges over many further k-points): 2.2 min on 16 vCPUs (AMD EPYC).", "Together these used 14 vCPU-hours."]}}